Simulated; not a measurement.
{"material": "amorphous Al₀.₆Zr₀.₄O₁.₄₆N₀.₁₆ on InAs", "family": "amorphous insulators on silicon, germanium and other cubic channels", "design": {"channel": "InAs", "host": "Al", "guest": "Zr", "share": 0.4, "nitrogen": 0.1}, "what": "one periodic stack of amorphous Al₀.₆Zr₀.₄O₁.₄₆N₀.₁₆ and InAs(001), with two interfaces", "formula": "Al39In48Zr26As40N11O106", "method": "A stack is periodic, with two abrupt interfaces on InAs(001), and has no native oxide, interlayer, hydrogen or fixed charge. Both of the channel's faces end in In. The insulator has just enough extra anions to take the electrons of the faces' cut bonds. The insulator was melted and quenched between the faces by the learned potential PET-MAD, with every mass set to 25 u, under restraints that keep the channel whole, its back bonds free of anions, the anions apart and the film unpolarised. Then r²SCAN relaxed it for up to about eight steps at one k-point, with the channel's inner planes held, and lined up the two sides by the potentials at their atoms. The insulator's edges are medians over 6 cells of the glass alone, which PET-MAD quenched and r²SCAN relaxed. They are from PBE0 with 1/ε∞ of exact exchange, in one snapshot of PET-MAD's zero-point and 300 K vibrations. The channel's edges are HSE06's at r²SCAN's lattice, with the valence edge raised as spin–orbit coupling raises r²SCAN's. The code is our DFT code, but for the channel's lattice and spin–orbit shift and the glass's ε∞, which are VASP's.", "check_against_measurements": {"summary": "This method failed its check, against internal photoemission from one group on 12 channels and photoemission from seven groups on silicon. Between channels, a change in the insulator's conduction edge over the channel's valence edge was 0.68 eV off (root mean square), where 0.5 was allowed and predicting no change gives 0.70. A change of insulator was 0.69 eV off for electrons, against 0.64, and 0.87 for holes, against 0.92. Without silica, both were about twice as far off as predicting no change. Against internal photoemission, the conduction edges of insulators other than silica lay 0.5 eV too low on silicon, on average, and 0.5 eV too high on germanium. Barriers for holes were 0.7 eV too high on average, and Al₂O₃'s and HfO₂'s on silicon 0.9 to 2.3 eV too high. Nine of the alloy channels weren't compared, SiGe among them. The channel's gap, which the barrier for electrons subtracts, is unchecked, as are the density, the permittivity and the bonds.", "properties": {}}, "caveats": ["The potential feels no long-range field, and it sets where the ions near the interface end up, and so the interface's dipole. Melting eight pairs again in r²SCAN moved their mean barriers by up to 0.7 eV, and the standard errors leave that out.", "A stack has a gap if r²SCAN gives it over 0.3 eV at its one k-point. The others are averaged in, and the mean is unsound if they are the majority.", "By our own rule, a cell is partly crystallised if its cations' strongest Bragg peak is over half a perfect crystal's. Glassy ones have 0.15 to 0.4 of it, and some lie between.", "The hybrid's gaps of these glasses can miss those of real films by about 2 eV either way. Silica's is 9.9 eV against a measured 8.9 (Afanas'ev and Stesmans, 2000)."], "against_photoemission": "This very pair wasn't compared. In the check's Al₂O₃ on InAs, the insulator's conduction edge over the channel's valence edge is 0.26 eV above one group's measured value, and the barrier for holes is 0.80 eV above what follows from that group's gap of the insulator. Nitrogen moves the valence edge, and this design may miss by another amount.", "this_stack": {"electron_barrier_ev": 3.457, "hole_barrier_ev": 2.061, "r2scan_gap_at_one_k_point_ev": 0.626}, "mean_of_all_stacks": {"electron_barrier_ev": 3.157, "hole_barrier_ev": 2.363, "percent_with_a_gap": 100.0}, "partly_crystallised": false, "strongest_bragg_peak_of_the_cations": 0.246, "mean_atom_of_the_channel_faces": {"bonds_to_insulator_anions": 2.062, "bonds_to_insulator_cations": 0.312, "bonds_along_the_face": 0.0, "share_with_under_four_bonds": 0.062}, "largest_force_left_ev_angstrom": 0.059, "quench_ps": 13.8, "structure_from_learned_potential": {"lattice_angstrom": [[12.219, 0.0, 0.0], [0.0, 12.219, 0.0], [0.0, 0.0, 33.033]], "sites_fractional": [["In", 0.9708, 0.9825, 0.4562], ["In", 0.2564, 0.2656, 0.4673], ["In", 0.9855, 0.4567, 0.4595], ["In", 0.2827, 0.7623, 0.468], ["In", 0.469, 0.9892, 0.4658], ["In", 0.7276, 0.2542, 0.472], ["In", 0.4776, 0.4575, 0.4486], ["In", 0.7451, 0.7729, 0.4591], ["As", 0.1311, 0.3725, 0.4129], ["As", 0.3633, 0.1261, 0.4181], ["As", 0.1236, 0.8637, 0.4201], ["As", 0.3776, 0.6278, 0.4143], ["As", 0.6318, 0.3598, 0.4112], ["As", 0.8661, 0.139, 0.4183], ["As", 0.6133, 0.887, 0.4147], ["As", 0.8734, 0.6217, 0.4225], ["In", 0.9983, 0.2486, 0.3692], ["In", 0.2438, 0.9962, 0.3715], ["In", 0.0004, 0.7454, 0.371], ["In", 0.2518, 0.5068, 0.3688], ["In", 0.4915, 0.2386, 0.369], ["In", 0.7504, 0.0049, 0.3702], ["In", 0.4999, 0.7511, 0.3688], ["In", 0.7519, 0.5019, 0.3698], ["As", 0.125, 0.125, 0.3237], ["As", 0.375, 0.375, 0.3237], ["As", 0.125, 0.625, 0.3237], ["As", 0.375, 0.875, 0.3237], ["As", 0.625, 0.125, 0.3237], ["As", 0.875, 0.375, 0.3237], ["As", 0.625, 0.625, 0.3237], ["As", 0.875, 0.875, 0.3237], ["In", 0.0, 0.0, 0.2774], ["In", 0.25, 0.25, 0.2774], ["In", 0.0, 0.5, 0.2774], ["In", 0.25, 0.75, 0.2774], ["In", 0.5, 0.0, 0.2774], ["In", 0.75, 0.25, 0.2774], ["In", 0.5, 0.5, 0.2774], ["In", 0.75, 0.75, 0.2774], ["As", 0.125, 0.375, 0.2312], ["As", 0.375, 0.125, 0.2312], ["As", 0.125, 0.875, 0.2312], ["As", 0.375, 0.625, 0.2312], ["As", 0.625, 0.375, 0.2312], ["As", 0.875, 0.125, 0.2312], ["As", 0.625, 0.875, 0.2312], ["As", 0.875, 0.625, 0.2312], ["In", 0.0, 0.25, 0.1849], ["In", 0.25, 0.0, 0.1849], ["In", 0.0, 0.75, 0.1849], ["In", 0.25, 0.5, 0.1849], ["In", 0.5, 0.25, 0.1849], ["In", 0.75, 0.0, 0.1849], ["In", 0.5, 0.75, 0.1849], ["In", 0.75, 0.5, 0.1849], ["As", 0.125, 0.125, 0.1387], ["As", 0.375, 0.375, 0.1387], ["As", 0.125, 0.625, 0.1387], ["As", 0.375, 0.875, 0.1387], ["As", 0.625, 0.125, 0.1387], ["As", 0.875, 0.375, 0.1387], ["As", 0.625, 0.625, 0.1387], ["As", 0.875, 0.875, 0.1387], ["In", 0.9963, 0.0053, 0.0931], ["In", 0.243, 0.2578, 0.0923], ["In", 0.001, 0.5038, 0.089], ["In", 0.2448, 0.7512, 0.0913], ["In", 0.4972, 0.0042, 0.0962], ["In", 0.7434, 0.259, 0.0928], ["In", 0.5004, 0.5052, 0.0908], ["In", 0.7474, 0.7522, 0.0935], ["As", 0.127, 0.3785, 0.0404], ["As", 0.3818, 0.1365, 0.0519], ["As", 0.1145, 0.88, 0.0455], ["As", 0.3757, 0.631, 0.0435], ["As", 0.6352, 0.3893, 0.0398], ["As", 0.8763, 0.1422, 0.0471], ["As", 0.6269, 0.8884, 0.0534], ["As", 0.8753, 0.6436, 0.0427], ["In", 0.9758, 0.2737, 0.9933], ["In", 0.2618, 0.0007, 0.0098], ["In", 0.9555, 0.8068, 0.9962], ["In", 0.2632, 0.5009, 0.9941], ["In", 0.4787, 0.277, 0.004], ["In", 0.7292, 0.037, 0.007], ["In", 0.4973, 0.7771, 0.0058], ["In", 0.7864, 0.4993, 0.9937], ["N", 0.8634, 0.0897, 0.8672], ["Zr", 0.0579, 0.7504, 0.8875], ["Al", 0.0215, 0.0959, 0.7488], ["O", 0.214, 0.5323, 0.7024], ["O", 0.727, 0.8581, 0.8956], ["O", 0.3731, 0.2113, 0.7904], ["O", 0.4319, 0.5412, 0.6534], ["O", 0.8761, 0.2708, 0.6594], ["Zr", 0.2747, 0.5424, 0.8878], ["Al", 0.3733, 0.4993, 0.5194], ["Zr", 0.2254, 0.6927, 0.5588], ["O", 0.598, 0.337, 0.7948], ["O", 0.1352, 0.7871, 0.7029], ["O", 0.0129, 0.4672, 0.798], ["Zr", 0.4612, 0.596, 0.8053], ["O", 0.7982, 0.5155, 0.9301], ["O", 0.5098, 0.0424, 0.6619], ["O", 0.95, 0.442, 0.977], ["O", 0.5122, 0.5361, 0.5079], ["Zr", 0.6622, 0.5605, 0.5335], ["O", 0.3754, 0.6492, 0.8565], ["O", 0.3689, 0.3756, 0.7213], ["O", 0.7175, 0.9581, 0.6959], ["O", 0.2167, 0.7975, 0.6135], ["O", 0.293, 0.9219, 0.757], ["O", 0.1961, 0.1156, 0.9732], ["Al", 0.2341, 0.1283, 0.5884], ["N", 0.5517, 0.8426, 0.7312], ["Al", 0.2844, 0.0883, 0.6652], ["Al", 0.4109, 0.8363, 0.7515], ["O", 0.9961, 0.9134, 0.6573], ["Zr", 0.1224, 0.4097, 0.6686], ["O", 0.7694, 0.2371, 0.815], ["Al", 0.2273, 0.9188, 0.8066], ["O", 0.8401, 0.5356, 0.5504], ["O", 0.1099, 0.8393, 0.7848], ["Al", 0.7327, 0.5271, 0.8814], ["O", 0.114, 0.0277, 0.7171], ["Zr", 0.9519, 0.6019, 0.596], ["N", 0.6593, 0.8383, 0.6165], ["O", 0.078, 0.256, 0.6763], ["Zr", 0.9392, 0.8453, 0.7984], ["Zr", 0.477, 0.6603, 0.696], ["O", 0.4817, 0.8212, 0.8823], ["Zr", 0.5777, 0.9018, 0.6704], ["O", 0.222, 0.8002, 0.8442], ["O", 0.802, 0.9974, 0.5727], ["O", 0.7864, 0.7457, 0.7842], ["O", 0.0957, 0.6043, 0.5682], ["Al", 0.2153, 0.0978, 0.9225], ["O", 0.6746, 0.1925, 0.8863], ["O", 0.2039, 0.3591, 0.7628], ["Al", 0.2024, 0.9151, 0.7147], ["O", 0.3779, 0.4458, 0.8014], ["Zr", 0.8477, 0.8827, 0.6164], ["Zr", 0.7162, 0.89, 0.7546], ["Al", 0.3768, 0.7962, 0.8459], ["Al", 0.0816, 0.8244, 0.6279], ["O", 0.843, 0.7279, 0.5909], ["O", 0.779, 0.9387, 0.8164], ["O", 0.2399, 0.5914, 0.9422], ["O", 0.3526, 0.1336, 0.6202], ["O", 0.0031, 0.6966, 0.8227], ["O", 0.6815, 0.1814, 0.6483], ["O", 0.8201, 0.7737, 0.6667], ["N", 0.5812, 0.7956, 0.9516], ["Al", 0.3523, 0.9619, 0.5407], ["O", 0.6829, 0.7, 0.5095], ["Zr", 0.7897, 0.1609, 0.5989], ["O", 0.4094, 0.9095, 0.587], ["N", 0.6264, 0.0232, 0.9542], ["O", 0.371, 0.941, 0.8284], ["O", 0.2971, 0.1631, 0.7078], ["O", 0.9738, 0.6417, 0.735], ["O", 0.6321, 0.6237, 0.8847], ["Al", 0.8245, 0.9398, 0.8688], ["O", 0.151, 0.5987, 0.8511], ["O", 0.9862, 0.4223, 0.7112], ["Al", 0.522, 0.1743, 0.5368], ["O", 0.1953, 0.0461, 0.8296], ["Zr", 0.7164, 0.6645, 0.6335], ["O", 0.8623, 0.2275, 0.949], ["O", 0.4221, 0.7593, 0.796], ["O", 0.4245, 0.5716, 0.7437], ["O", 0.1642, 0.812, 0.5245], ["Al", 0.2961, 0.481, 0.7523], ["Zr", 0.3673, 0.0974, 0.8457], ["O", 0.1159, 0.2038, 0.4914], ["Zr", 0.4524, 0.9327, 0.9285], ["O", 0.5084, 0.2339, 0.9437], ["O", 0.3614, 0.3719, 0.9722], ["O", 0.0813, 0.2569, 0.8334], ["O", 0.8262, 0.1696, 0.5226], ["N", 0.9633, 0.0408, 0.7943], ["Al", 0.213, 0.6718, 0.7206], ["Al", 0.8155, 0.0918, 0.8065], ["O", 0.2143, 0.3809, 0.8967], ["O", 0.9484, 0.3565, 0.5095], ["Al", 0.6406, 0.2851, 0.8456], ["O", 0.0128, 0.4464, 0.625], ["N", 0.595, 0.6172, 0.5879], ["Zr", 0.0105, 0.1074, 0.6525], ["O", 0.8211, 0.5285, 0.6346], ["O", 0.0155, 0.0192, 0.5164], ["O", 0.4559, 0.7847, 0.65], ["O", 0.4864, 0.2671, 0.8549], ["O", 0.8284, 0.5704, 0.8429], ["Al", 0.6986, 0.8893, 0.9475], ["O", 0.3861, 0.9025, 0.9843], ["O", 0.2188, 0.0109, 0.5567], ["O", 0.822, 0.3302, 0.5865], ["O", 0.9734, 0.3662, 0.8943], ["Zr", 0.5215, 0.1793, 0.6261], ["O", 0.4922, 0.3177, 0.6514], ["O", 0.7129, 0.3949, 0.5116], ["Al", 0.8354, 0.3961, 0.5394], ["Al", 0.9771, 0.5589, 0.8405], ["Al", 0.1024, 0.2961, 0.8834], ["O", 0.2206, 0.2573, 0.5683], ["O", 0.6122, 0.138, 0.4941], ["Al", 0.4555, 0.3247, 0.8064], ["O", 0.0162, 0.2426, 0.7561], ["O", 0.0353, 0.7835, 0.9425], ["O", 0.9761, 0.1584, 0.591], ["O", 0.371, 0.472, 0.5729], ["O", 0.091, 0.156, 0.9018], ["N", 0.7973, 0.4818, 0.7665], ["O", 0.1625, 0.0842, 0.6324], ["Al", 0.9366, 0.282, 0.7113], ["Zr", 0.9996, 0.1878, 0.5295], ["O", 0.7171, 0.3864, 0.8714], ["O", 0.2838, 0.6123, 0.51], ["O", 0.3381, 0.7477, 0.7155], ["Zr", 0.5453, 0.801, 0.5739], ["O", 0.7328, 0.0634, 0.7599], ["Al", 0.8749, 0.393, 0.6317], ["O", 0.2189, 0.6221, 0.7715], ["O", 0.0162, 0.8782, 0.5838], ["O", 0.2756, 0.3762, 0.6387], ["Zr", 0.0319, 0.062, 0.8503], ["Al", 0.5861, 0.1315, 0.9196], ["O", 0.2967, 0.98, 0.9118], ["Al", 0.3049, 0.258, 0.7447], ["Al", 0.7413, 0.3446, 0.774], ["Al", 0.331, 0.3337, 0.5876], ["O", 0.0192, 0.6981, 0.6415], ["O", 0.9266, 0.1197, 0.7084], ["N", 0.3814, 0.8712, 0.4983], ["Zr", 0.9569, 0.7692, 0.6999], ["N", 0.9727, 0.8882, 0.8631], ["O", 0.8889, 0.8789, 0.7395], ["O", 0.8177, 0.9204, 0.4823], ["O", 0.4192, 0.4604, 0.8907], ["O", 0.2997, 0.1852, 0.8911], ["O", 0.3879, 0.6907, 0.5806], ["Al", 0.0791, 0.3358, 0.7895], ["O", 0.8183, 0.8984, 0.9775], ["N", 0.3648, 0.3798, 0.4872], ["Al", 0.3932, 0.4033, 0.67], ["O", 0.2906, 0.9427, 0.6711], ["O", 0.9876, 0.5922, 0.8956], ["O", 0.4914, 0.0588, 0.8879], ["O", 0.6282, 0.1406, 0.5735], ["Al", 0.4515, 0.5733, 0.6005], ["O", 0.6143, 0.5977, 0.8024], ["Al", 0.0982, 0.9291, 0.5445], ["Al", 0.936, 0.5084, 0.7504], ["Al", 0.7557, 0.6034, 0.7952], ["Zr", 0.8346, 0.2428, 0.8918], ["Zr", 0.3858, 0.3204, 0.9122], ["Al", 0.6033, 0.7517, 0.8993], ["Zr", 0.7621, 0.1226, 0.6991], ["Al", 0.1517, 0.699, 0.8093], ["O", 0.7907, 0.2694, 0.7314], ["Zr", 0.7246, 0.0127, 0.5206], ["O", 0.8455, 0.0541, 0.6427], ["O", 0.4206, 0.0805, 0.5243], ["O", 0.6067, 0.9101, 0.5332], ["O", 0.6332, 0.6532, 0.6841], ["Al", 0.9401, 0.4816, 0.9256], ["O", 0.4572, 0.2647, 0.5714], ["Al", 0.3403, 0.8553, 0.631]]}, "structure_after_r2scan": {"lattice_angstrom": [[12.219, 0.0, 0.0], [0.0, 12.219, 0.0], [0.0, 0.0, 33.033]], "sites_fractional": [["In", 0.9745, 0.9731, 0.4576], ["In", 0.2603, 0.2508, 0.4681], ["In", 0.9889, 0.4485, 0.4621], ["In", 0.2887, 0.7517, 0.4688], ["In", 0.4815, 0.9765, 0.4681], ["In", 0.733, 0.2424, 0.4707], ["In", 0.4799, 0.4459, 0.4476], ["In", 0.7409, 0.7641, 0.4651], ["As", 0.1341, 0.3665, 0.4144], ["As", 0.3699, 0.1135, 0.4194], ["As", 0.127, 0.8574, 0.4207], ["As", 0.3803, 0.6196, 0.4142], ["As", 0.6358, 0.3519, 0.4103], ["As", 0.8705, 0.1307, 0.4191], ["As", 0.6188, 0.8769, 0.4156], ["As", 0.8719, 0.615, 0.4263], ["In", 0.9984, 0.2482, 0.3701], ["In", 0.2429, 0.994, 0.3722], ["In", 0.998, 0.7432, 0.3724], ["In", 0.2483, 0.5034, 0.3694], ["In", 0.4889, 0.2347, 0.3696], ["In", 0.7495, 0.0021, 0.371], ["In", 0.4987, 0.7486, 0.3691], ["In", 0.751, 0.5009, 0.3709], ["As", 0.125, 0.125, 0.3237], ["As", 0.375, 0.375, 0.3237], ["As", 0.125, 0.625, 0.3237], ["As", 0.375, 0.875, 0.3237], ["As", 0.625, 0.125, 0.3237], ["As", 0.875, 0.375, 0.3237], ["As", 0.625, 0.625, 0.3237], ["As", 0.875, 0.875, 0.3237], ["In", 0.0, 0.0, 0.2774], ["In", 0.25, 0.25, 0.2774], ["In", 0.0, 0.5, 0.2774], ["In", 0.25, 0.75, 0.2774], ["In", 0.5, 0.0, 0.2774], ["In", 0.75, 0.25, 0.2774], ["In", 0.5, 0.5, 0.2774], ["In", 0.75, 0.75, 0.2774], ["As", 0.125, 0.375, 0.2312], ["As", 0.375, 0.125, 0.2312], ["As", 0.125, 0.875, 0.2312], ["As", 0.375, 0.625, 0.2312], ["As", 0.625, 0.375, 0.2312], ["As", 0.875, 0.125, 0.2312], ["As", 0.625, 0.875, 0.2312], ["As", 0.875, 0.625, 0.2312], ["In", 0.0, 0.25, 0.1849], ["In", 0.25, 0.0, 0.1849], ["In", 0.0, 0.75, 0.1849], ["In", 0.25, 0.5, 0.1849], ["In", 0.5, 0.25, 0.1849], ["In", 0.75, 0.0, 0.1849], ["In", 0.5, 0.75, 0.1849], ["In", 0.75, 0.5, 0.1849], ["As", 0.125, 0.125, 0.1387], ["As", 0.375, 0.375, 0.1387], ["As", 0.125, 0.625, 0.1387], ["As", 0.375, 0.875, 0.1387], ["As", 0.625, 0.125, 0.1387], ["As", 0.875, 0.375, 0.1387], ["As", 0.625, 0.625, 0.1387], ["As", 0.875, 0.875, 0.1387], ["In", 0.0016, 0.999, 0.0928], ["In", 0.2453, 0.2552, 0.0918], ["In", 0.005, 0.498, 0.0882], ["In", 0.2484, 0.7466, 0.0908], ["In", 0.5017, 0.9994, 0.0959], ["In", 0.7464, 0.2548, 0.0923], ["In", 0.5025, 0.5009, 0.0906], ["In", 0.7528, 0.7463, 0.0931], ["As", 0.1258, 0.3683, 0.039], ["As", 0.3818, 0.1286, 0.0523], ["As", 0.1157, 0.8713, 0.0444], ["As", 0.3753, 0.6214, 0.043], ["As", 0.6348, 0.3812, 0.0391], ["As", 0.8772, 0.1317, 0.0476], ["As", 0.6323, 0.8829, 0.0536], ["As", 0.8765, 0.6321, 0.0416], ["In", 0.9747, 0.2544, 0.992], ["In", 0.2645, 0.9926, 0.0094], ["In", 0.9579, 0.7922, 0.995], ["In", 0.2648, 0.4865, 0.9931], ["In", 0.4801, 0.2641, 0.0035], ["In", 0.7357, 0.0261, 0.0046], ["In", 0.5022, 0.7674, 0.008], ["In", 0.7874, 0.4854, 0.9925], ["N", 0.8641, 0.0634, 0.8669], ["Zr", 0.0601, 0.7246, 0.8874], ["Al", 0.0262, 0.0722, 0.7495], ["O", 0.2194, 0.509, 0.702], ["O", 0.7252, 0.8354, 0.8959], ["O", 0.3737, 0.1875, 0.7892], ["O", 0.4389, 0.5182, 0.6535], ["O", 0.8805, 0.248, 0.6585], ["Zr", 0.2758, 0.518, 0.8867], ["Al", 0.3807, 0.4825, 0.5194], ["Zr", 0.2349, 0.6722, 0.5579], ["O", 0.5992, 0.3103, 0.7938], ["O", 0.1408, 0.7632, 0.7033], ["O", 0.0144, 0.4447, 0.7966], ["Zr", 0.4636, 0.571, 0.805], ["O", 0.7984, 0.4922, 0.929], ["O", 0.5136, 0.0171, 0.6606], ["O", 0.9484, 0.4212, 0.9762], ["O", 0.5201, 0.5185, 0.507], ["Zr", 0.6676, 0.5424, 0.5336], ["O", 0.376, 0.6243, 0.8557], ["O", 0.3736, 0.352, 0.7209], ["O", 0.7199, 0.9306, 0.6956], ["O", 0.2255, 0.7741, 0.6125], ["O", 0.2964, 0.896, 0.757], ["O", 0.2009, 0.1079, 0.9721], ["Al", 0.2415, 0.1073, 0.5885], ["N", 0.5554, 0.8142, 0.7296], ["Al", 0.2992, 0.0618, 0.664], ["Al", 0.415, 0.8109, 0.7511], ["O", 0.0068, 0.8904, 0.6564], ["Zr", 0.1295, 0.384, 0.6692], ["O", 0.7703, 0.2104, 0.8144], ["Al", 0.2292, 0.8939, 0.8064], ["O", 0.8449, 0.5186, 0.5489], ["O", 0.1108, 0.8149, 0.7851], ["Al", 0.7311, 0.5032, 0.8805], ["O", 0.1182, 0.0036, 0.7174], ["Zr", 0.9614, 0.5806, 0.5955], ["N", 0.665, 0.8125, 0.6133], ["O", 0.0829, 0.2313, 0.6768], ["Zr", 0.9402, 0.8184, 0.7979], ["Zr", 0.4869, 0.6378, 0.6966], ["O", 0.4788, 0.7967, 0.8836], ["Zr", 0.583, 0.8766, 0.6682], ["O", 0.2241, 0.7754, 0.8439], ["O", 0.8072, 0.9807, 0.5735], ["O", 0.7857, 0.7184, 0.7832], ["O", 0.104, 0.5838, 0.5667], ["Al", 0.2144, 0.076, 0.9219], ["O", 0.6736, 0.1662, 0.8854], ["O", 0.2062, 0.3356, 0.7604], ["Al", 0.2079, 0.892, 0.714], ["O", 0.3788, 0.4212, 0.8012], ["Zr", 0.8571, 0.8619, 0.6143], ["Zr", 0.7179, 0.8621, 0.7542], ["Al", 0.3786, 0.7717, 0.8458], ["Al", 0.0906, 0.802, 0.6267], ["O", 0.8536, 0.7067, 0.5898], ["O", 0.7822, 0.9104, 0.8161], ["O", 0.2422, 0.5733, 0.9402], ["O", 0.3625, 0.1113, 0.6188], ["O", 0.0041, 0.6711, 0.8217], ["O", 0.6886, 0.1538, 0.649], ["O", 0.8277, 0.7551, 0.6648], ["N", 0.5807, 0.778, 0.9525], ["Al", 0.3639, 0.9446, 0.5418], ["O", 0.6692, 0.6987, 0.5173], ["Zr", 0.8015, 0.1428, 0.6012], ["O", 0.421, 0.8858, 0.5866], ["N", 0.6288, 0.0056, 0.9542], ["O", 0.3724, 0.9184, 0.8291], ["O", 0.3062, 0.1376, 0.7065], ["O", 0.9724, 0.6177, 0.7336], ["O", 0.6326, 0.6012, 0.8867], ["Al", 0.8246, 0.9131, 0.8687], ["O", 0.1513, 0.5729, 0.8503], ["O", 0.9887, 0.3978, 0.7102], ["Al", 0.5297, 0.1613, 0.5373], ["O", 0.1957, 0.0215, 0.8293], ["Zr", 0.7246, 0.6431, 0.6326], ["O", 0.8599, 0.2021, 0.9489], ["O", 0.4287, 0.7365, 0.7963], ["O", 0.4307, 0.5466, 0.7435], ["O", 0.1715, 0.7916, 0.5233], ["Al", 0.2998, 0.4572, 0.7515], ["Zr", 0.3677, 0.0767, 0.8438], ["O", 0.1187, 0.1869, 0.4904], ["Zr", 0.4479, 0.9104, 0.929], ["O", 0.5077, 0.2138, 0.9438], ["O", 0.3626, 0.3567, 0.9716], ["O", 0.0893, 0.2395, 0.8326], ["O", 0.8366, 0.1556, 0.5234], ["N", 0.9652, 0.0157, 0.7945], ["Al", 0.2195, 0.6481, 0.7202], ["Al", 0.8174, 0.0653, 0.8063], ["O", 0.213, 0.3569, 0.8986], ["O", 0.9555, 0.3413, 0.5106], ["Al", 0.6415, 0.2592, 0.8446], ["O", 0.0232, 0.4234, 0.625], ["N", 0.6036, 0.5873, 0.5878], ["Zr", 0.0211, 0.0796, 0.6537], ["O", 0.8323, 0.5083, 0.6338], ["O", 0.0239, 0.0029, 0.5173], ["O", 0.4616, 0.758, 0.6511], ["O", 0.4864, 0.2396, 0.8537], ["O", 0.8294, 0.5448, 0.8424], ["Al", 0.6981, 0.8713, 0.9476], ["O", 0.3908, 0.8919, 0.9868], ["O", 0.2278, 0.9898, 0.5567], ["O", 0.8327, 0.3118, 0.5869], ["O", 0.9729, 0.3394, 0.8944], ["Zr", 0.5304, 0.1586, 0.626], ["O", 0.5024, 0.2937, 0.6535], ["O", 0.7181, 0.376, 0.512], ["Al", 0.8405, 0.3773, 0.5398], ["Al", 0.9784, 0.5339, 0.8396], ["Al", 0.103, 0.2719, 0.8829], ["O", 0.2276, 0.2359, 0.5677], ["O", 0.6178, 0.1285, 0.4939], ["Al", 0.4568, 0.3001, 0.8055], ["O", 0.019, 0.2189, 0.7562], ["O", 0.0391, 0.7605, 0.9422], ["O", 0.9865, 0.1362, 0.5922], ["O", 0.3751, 0.4537, 0.5727], ["O", 0.0896, 0.1306, 0.9007], ["N", 0.7969, 0.4565, 0.7647], ["O", 0.1735, 0.0609, 0.6328], ["Al", 0.941, 0.2566, 0.7107], ["Zr", 0.0074, 0.1726, 0.5309], ["O", 0.7166, 0.3617, 0.8707], ["O", 0.2926, 0.595, 0.5087], ["O", 0.3443, 0.722, 0.7157], ["Zr", 0.5595, 0.7776, 0.5672], ["O", 0.7354, 0.0353, 0.76], ["Al", 0.8849, 0.3725, 0.6324], ["O", 0.223, 0.5984, 0.7711], ["O", 0.0247, 0.8565, 0.5828], ["O", 0.2839, 0.3519, 0.6384], ["Zr", 0.032, 0.0307, 0.8508], ["Al", 0.5834, 0.1101, 0.9193], ["O", 0.2898, 0.9537, 0.9149], ["Al", 0.3078, 0.234, 0.7429], ["Al", 0.7434, 0.3186, 0.7731], ["Al", 0.3366, 0.3144, 0.5871], ["O", 0.028, 0.6764, 0.6405], ["O", 0.9329, 0.0953, 0.7086], ["N", 0.3932, 0.8543, 0.499], ["Zr", 0.9629, 0.7463, 0.6989], ["N", 0.9731, 0.861, 0.8632], ["O", 0.8925, 0.8524, 0.7391], ["O", 0.8224, 0.91, 0.4834], ["O", 0.4184, 0.4331, 0.8893], ["O", 0.2984, 0.1603, 0.8896], ["O", 0.3996, 0.6706, 0.579], ["Al", 0.0828, 0.3142, 0.7883], ["O", 0.8196, 0.8828, 0.977], ["N", 0.3723, 0.3633, 0.4869], ["Al", 0.4013, 0.3806, 0.6698], ["O", 0.2978, 0.9165, 0.6704], ["O", 0.9888, 0.5669, 0.895], ["O", 0.4856, 0.0364, 0.8894], ["O", 0.6384, 0.1273, 0.5731], ["Al", 0.4582, 0.5527, 0.6009], ["O", 0.6168, 0.567, 0.8049], ["Al", 0.1071, 0.9097, 0.5439], ["Al", 0.9356, 0.4839, 0.749], ["Al", 0.7567, 0.5758, 0.7946], ["Zr", 0.8338, 0.2163, 0.8913], ["Zr", 0.3829, 0.2962, 0.9123], ["Al", 0.6021, 0.7292, 0.9007], ["Zr", 0.7681, 0.0941, 0.6997], ["Al", 0.1532, 0.6738, 0.8088], ["O", 0.7946, 0.2419, 0.731], ["Zr", 0.7316, 0.0063, 0.5216], ["O", 0.8552, 0.0299, 0.6436], ["O", 0.4287, 0.0658, 0.5255], ["O", 0.61, 0.9061, 0.5303], ["O", 0.6427, 0.6294, 0.6828], ["Al", 0.9393, 0.4568, 0.9243], ["O", 0.4653, 0.2498, 0.5724], ["Al", 0.3506, 0.8296, 0.6297]]}, "definitions": "The barrier for holes is the channel's valence edge less the insulator's, and that for electrons is the insulator's conduction edge less the channel's. By our own rule, the glass's valence edge passes over one filled level for every 20 anions, which in oxides usually puts it 0.2 to 0.7 eV under the highest, and with nitrogen can put it further. Its conduction edge passes over up to as many empty levels that are spread over fewer than ten atoms.", "run_times": ["r²SCAN and HSE06 on the channel's crystal in our DFT code (8 atoms): 52 s on 16 vCPUs (AMD EPYC).", "melt, quench and vibrations of the glass with PET-MAD, 6 runs (118 atoms): 1,166 to 4,016 s each on 4 vCPUs (AMD EPYC, Intel Xeon).", "r²SCAN relaxation of the glass in our DFT code, 6 runs (118 atoms): 136 to 766 s each on 16 vCPUs (AMD EPYC, Intel Xeon).", "levels of the glass in our DFT code, once with HSE06 and twice with dielectric-dependent PBE0, 6 runs (118 atoms): 195 to 764 s each on 16 vCPUs (AMD EPYC, Intel Xeon).", "melt and quench of the insulator on the channel with PET-MAD, 10 runs (270 atoms): 1,027 to 1,771 s each on 16 vCPUs (AMD EPYC).", "r²SCAN relaxation of the stack in our DFT code, 10 runs (270 atoms): 375 to 849 s each on 16 vCPUs (AMD EPYC, Intel Xeon)."]}